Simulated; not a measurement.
{"formula": "Gd3InO6", "space_group": "R-3", "property": "electronic permittivity and Born charges", "method": {"name": "HSE06 perturbation theory, with the ions held, on the structure from r²SCAN, in its magnetic order", "program": "dft", "known_error": "In our tests of HSE06 on 15 magnetic insulators, beside four in which it gave no value or didn't finish, the electronic permittivity was typically 6% from the measured one, and no crystal's mean error was much over 10%, except in two compounds of Eu, whose values were 20 and 51% too high."}, "notes": ["The indices and the reflectance, at normal incidence, hold well below the gap and above the vibrations, and the polarisability is by Clausius and Mossotti's relation. A single permittivity is a mean over directions, and the single index and the reflectance follow from the mean electronic permittivity. The principal indices are listed lowest first, and the birefringence is their spread.", "Tensors have x along a and y in the plane of a and b, and a Born tensor is that of the atom at its site's listed position, with a row for each direction of the field. An element's sites are numbered in the structure's order.", "The structure's stability wasn't tested in HSE06.", "The remaining notes are on the crystal's structure and ground state.", "The gap in r²SCAN is typically 20 to 30% too narrow, by our tests.", "r²SCAN can choose the wrong magnetic order, or give one to a crystal that really has none."], "caution": "The crystal's structure or ground state is in some doubt; see the notes after the results.", "values": {"electronic_permittivity": 3.75, "refractive_index": 1.94, "principal_refractive_indices": [1.921, 1.946, 1.946], "birefringence": 0.025, "reflectance_below_the_gap": 0.102, "electronic_polarisability_Å3_per_formula_unit": 17.2, "electronic_permittivity_tensor": [[3.79, 0, 0], [0, 3.79, 0], [0, 0, 3.69]], "born_charges_e": [{"site": "Gd", "mean": 3.72, "tensor": [[4.03, 0.1, 0.12], [0.12, 3.56, 0.01], [0.07, -0.08, 3.58]]}, {"site": "In1", "mean": 3.27, "tensor": [[3.06, -0.02, 0], [0.02, 3.06, 0], [0, 0, 3.7]]}, {"site": "In2", "mean": 3.36, "tensor": [[3.66, 0.1, 0], [-0.1, 3.66, 0], [0, 0, 2.75]]}, {"site": "O1", "mean": -2.43, "tensor": [[-2.7, 0.04, -0.1], [0.02, -2.78, 0.19], [-0.09, 0.18, -1.8]]}, {"site": "O2", "mean": -2.4, "tensor": [[-2.18, -0.1, 0.01], [-0.08, -2.17, 0.23], [0.08, 0.26, -2.86]]}]}, "structure": {"cell": {"a": 9.665, "c": 11.167}, "sites": [["Gd", "18f", 0.0404, 0.2665, 0.2062], ["In", "3a", 0, 0, 0], ["In", "3b", 0, 0, 0.5], ["O", "18f", 0.028, 0.1863, 0.8771], ["O", "18f", 0.0276, 0.2118, 0.4033]], "relaxed_in": "r²SCAN", "starting_structure": "a calculated one from the Materials Project"}, "ground_state": {"method": "r²SCAN", "program": "dft", "energy_above_hull_meV_per_atom": 8, "magnetic_order": "antiferromagnetic"}, "notes_on_the_results": {"notes": ["The remaining notes are on the crystal's structure and ground state.", "Learned potentials relaxed some other structures of this formula and put them higher, and DFT didn't calculate them, so one may still be lower."]}, "run_times": {"this_property": ["HSE06 single point (20 atoms, 3×3×3 k-mesh, spin-polarised): 4.0 min on 16 vCPUs (Intel Xeon).", "HSE06 DFPT permittivity and Born charges with their ground state (20 atoms, 3×3×3 k-mesh, spin-polarised): 25 min on 16 vCPUs (AMD EPYC).", "Together these used 7.7 vCPU-hours."]}}